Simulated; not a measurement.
{"formula": "Pd2RhTe4", "space_group": "C2/m", "property": "surface energy and work function", "of": {"face": "(2 0 -1)", "termination": "Te, with Pd at 0.22 Å beneath it as cut"}, "method": {"name": "r²SCAN on a slab", "program": "dft", "known_error": "In our r²SCAN tests, work functions were 0.2 eV too low on average and up to 0.7 (37 faces of 16 crystals), and five elements' mean surface energies within 21% of measurement; compounds' are untested."}, "notes": ["The surface stress is rough: in our test on one face of a metal, it went from 0.8 to 1.9 N/m with the mesh and the thickness.", "The cut breaks 7.2 Pd–Te (2.78 Å) bonds per nm², for the two new faces together.", "The slab is bare and stoichiometric. A learned potential (PET-OMat) chose its cut and starting positions, from which r²SCAN relaxed it. A reconstruction may have been missed, and no other thickness was tried.", "The values leave out spin–orbit coupling."], "caution": "Some of these results are doubtful; see the notes after them.", "values": {"surface_energy_J_per_m2": 0.24, "work_function_eV": 4.84, "tensile_surface_stress_averaged_over_directions_N_per_m": 1.4, "outer_atoms_move_out_from_slab_middle_A": {"Te": -0.03}}, "structure": {"cell": {"a": 13.006, "b": 4.103, "c": 6.931, "beta": 119.86}, "sites": [["Pd", "4i", 0.2656, 0, 0.2876], ["Rh", "2a", 0, 0, 0], ["Te", "4i", 0.1105, 0, 0.449], ["Te", "4i", 0.3687, 0, 0.0191]], "relaxed_in": "r²SCAN", "starting_structure": "a calculated one from the Alexandria database", "slab": {"atoms": 21, "thickness_A": 17.4, "surface_cell": {"a": 4.1, "b": 7.05, "gamma": 73.1}}}, "ground_state": {"method": "r²SCAN", "program": "dft", "energy_above_hull_meV_per_atom": 51, "magnetic_order": "none"}, "notes_on_the_results": {"notes": ["The atoms of so soft a crystal can stay where the learned potential left them, with forces under the limit, so the outer atoms' moves are unsure."]}, "run_times": {"this_property": ["The learned potential PET-OMat, first guess at the structure, which DFT may not use (7 atoms): 6 s on 4 vCPUs (AMD EPYC).", "The learned potential PET-OMat, screening and relaxations of candidate slabs, 3 runs (at most 112 atoms): from 33 s (1 face) to 2.9 min (16 faces) on 16 vCPUs (AMD EPYC), summing to 4.2 min.", "r²SCAN relaxation in a fixed cell, 3 runs (cell with vacuum, 5 steps): from 42 s (21 atoms, 54 k-points) to 93 s (28 atoms, 36 k-points) on 16 vCPUs (Intel Xeon), summing to 3.6 min.", "r²SCAN single point, 6 runs: from 30 s (7 atoms, 1,344 k-points) to 64 s (28 atoms, 64 k-points, cell with vacuum) on 16 vCPUs (Intel Xeon), summing to 4.8 min.", "Together these used 3.4 vCPU-hours.", "These runs were for 3 cuts of its faces together."]}}